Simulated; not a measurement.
{"formula": "MgSe2O6F2", "space_group": "P-3", "property": "spin–orbit splittings at the band edges", "method": {"name": "r²SCAN with spin–orbit coupling", "program": "dft", "known_error": "In our tests on 11 semiconductors with no atom heavier than tellurium, r²SCAN's split-off energies were typically 5% under the measured ones (in Carrier and Wei, arXiv:cond-mat/0403409), while its gaps are usually too narrow, and its spin splittings have had only one test against measurement (Sakano et al., arXiv:1205.3005)."}, "notes": ["The bands, and so the gap, were made self-consistent with spin–orbit coupling, with no atom moved.", "The crystal has an inversion, which with time reversal keeps every level twofold, so no band's spins are split.", "The remaining notes are on the crystal's structure and ground state.", "The gap in r²SCAN+rVV10 is typically 20 to 30% too narrow, by our tests."], "values": {"r²SCAN_gap_without_the_coupling_eV": 4.55, "r²SCAN_gap_with_the_coupling_eV": 4.55, "valence_top_at": "L", "conduction_bottom_at": "Γ", "valence_spin_splitting_meV": 0, "valence_spin_splitting_coefficient_α_eV_Å": 0, "conduction_spin_splitting_meV": 0, "conduction_spin_splitting_coefficient_α_eV_Å": 0}, "structure": {"cell": {"a": 5.163, "c": 6.785}, "sites": [["Mg", "1a", 0, 0, 0], ["Se", "2d", "1/3", "2/3", 0.2288], ["O", "6g", 0.0487, 0.3448, 0.1774], ["F", "2d", "1/3", "2/3", 0.481]], "relaxed_in": "r²SCAN+rVV10", "starting_structure": "a calculated one from the Alexandria database"}, "ground_state": {"method": "r²SCAN+rVV10", "program": "dft", "energy_above_hull_meV_per_atom": 74, "magnetic_order": "none"}, "notes_on_the_results": {"notes": ["Without the coupling, neither edge is a threefold level that lies clear of the other bands, so no split-off energy is given."]}, "run_times": {"this_property": ["r²SCAN single point, 2 runs (11 atoms): 6 s (72 k-points) and 12 s (294 k-points) on 4 vCPUs (AMD EPYC).", "r²SCAN single point with band energies, 2 runs (11 atoms, 72 k-points): 7 s (bands at 14 k-points) and 12 s (bands at 69 k-points) on 4 vCPUs.", "r²SCAN+SOC single point with band energies (11 atoms, 72 k-points, with a search for the band edges over many further k-points): 8 s on 16 vCPUs (AMD EPYC).", "Together these used 4.6 vCPU-minutes."]}}